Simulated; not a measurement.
{"material": "NiAl(110) on Mo₂C(111) (ζ-Fe₂N structure)", "family": "metal films on conducting carbides and nitrides", "design": {"metal": "NiAl(110)", "substrate": "Mo2C(111)"}, "interface": "NiAl(110) on Mo₂C(111) (ζ-Fe₂N structure)", "metal_structure": "caesium chloride", "model": "A clean film on a clean face, at 0 K. It is strained to a common cell with at least six of its atoms to a layer, and never to a smaller one or a multiple of that, even where the two lattices match, so it usually meets the face at many different sites. The work of adhesion is the work to part them, or twice the metal's surface energy if that is less. The contact angle follows from it by the Young–Dupré equation.", "method": "r²SCAN+rVV10 with PAW at 450 eV, in the DFT code. The learned potential PET-MAD searched for the face's reconstruction and the film's placing, and DFT relaxed the lowest that it found, with the ceramic's lower half held and the film's outer layers rigid. There is no dipole correction. Each material's crystal and surface energy, and an insulator's band edges, were calculated once beforehand, and aren't among this design's timed runs.", "check_against_measurements": {"summary": "The work of adhesion was compared with published wetting, mostly read at second hand (Samsonov 1980, Xiao 1996, Nicholas 1998, Frage 2002, and others). Nearly all is of liquid drops, whose works were divided by 0.78, the median ratio of the liquids' measured tensions to the calculated surface energies. Only six pairs on these crystals were scored, too few for a verdict. Changes between Ag, Cu, Co and Ni on TiN were 0.89 J/m² off, against 1.68 for predicting none. The one change of substrate was 2.7 J/m² off, against a single doubtful angle for Co on ZrN, so the least change is supported only for a change of metal. On TiN and TiC, Ag, Cu, Co and Sn came out 0.5 to 1.2 J/m² too high. Pairs that reacted in the laboratory or were disputed were left out, though some are allowed here, such as Co on TiC. The angle was not scored, and the height is unchecked. Those six are all on the rock salt structure. Two that were found later, Cu on Mo₂C and Ag on Ti₂SnC, were missed by 0.1 and 0.2 J/m². The second was calculated to wet fully, so its value is just twice silver's surface energy. The other structures are unchecked, as are films of Sb, Bi and compounds.", "properties": {"work of adhesion": {"bar": "missed, with an error in a change of 1.30 J/m² where at most 0.45 was allowed, on 4 independent changes where 8 were needed", "least_change_taken_as_resolved": "1.5 J/m²"}}}, "known_limit": "The work to part is the strained film's, while the metal's surface energy is the unstrained one. The contact angle, the cap on the work of adhesion and any interface energy therefore mix the two, and may be biased where the strain changes the film's area by over 5%, as it does in this cell. The size of that bias wasn't calculated.", "warnings": ["The film is perfectly ordered, and none of its elements is let gather at a face. Its contact angle is only formal."], "work_of_adhesion_J_per_m2": 2.85, "work_to_part_J_per_m2": 2.85, "work_to_part_before_sides_relax_J_per_m2": 3.65, "work_to_part_by_PET_MAD_J_per_m2": 2.21, "contact_angle_degrees": 65, "metal_surface_energy_J_per_m2": 2.0, "ceramic_surface_energy_mean_of_both_faces_J_per_m2": 3.09, "first_layer_above_highest_ceramic_atom_angstrom": 1.8, "first_layer_to_nearest_ceramic_atom": {"Al–Mo": {"least_angstrom": 2.39, "mean_angstrom": 2.69}, "Al–C": {"least_angstrom": 2.16, "mean_angstrom": 2.9}, "Ni–Mo": {"least_angstrom": 2.49, "mean_angstrom": 2.75}, "Ni–C": {"least_angstrom": 3.24, "mean_angstrom": 3.45}}, "in_the_top_angstrom_of_a_cell_of_the_bare_face": "3 Mo and 2 C", "area_angstrom2": 98.0, "film_principal_strains": [0.0106, -0.0672], "angle_as_laid_between_film_shortest_in_plane_bond_and_face_shortest_repeat_degrees": 18.6, "k_mesh": [4, 2, 1], "crystals": ["Mo₂C is indexed in Pbcn, with a = 4.718 Å, b = 6.040 Å, c = 5.197 Å, as DFT relaxed it. It started from the Materials Project's entry mp-1552, which PET-MAD relaxed first.", "NiAl is indexed in Pm-3m, with a = 2.857 Å, as DFT relaxed it. It started from the Crystallography Open Database's entry 9008802, which PET-MAD relaxed first."], "structure_relaxed_by_PET_MAD": {"cell_angstrom": [[7.02, 0.0, 0.0], [0.677, 13.955, 0.0], [0.0, 0.0, 27.376]], "elements": ["Mo", "Mo", "Mo", "Mo", "Mo", "Mo", "C", "C", "C", "C", "Mo", "Mo", "Mo", "Mo", "C", "C", "C", "C", "Mo", "Mo", "Mo", "Mo", "Mo", "Mo", "Mo", "Mo", "Mo", "Mo", "Mo", "Mo", "C", "C", "C", "C", "Mo", "Mo", "Mo", "Mo", "C", "C", "C", "C", "Mo", "Mo", "Mo", "Mo", "Mo", "Mo", "Mo", "Mo", "Mo", "Mo", "Mo", "Mo", "C", "C", "C", "C", "Mo", "Mo", "Mo", "Mo", "C", "C", "C", "C", "Mo", "Mo", "Mo", "Mo", "Mo", "Mo", "Al", "Al", "Al", "Al", "Al", "Al", "Al", "Al", "Al", "Ni", "Ni", "Ni", "Ni", "Ni", "Ni", "Ni", "Ni", "Ni", "Al", "Al", "Al", "Al", "Al", "Al", "Al", "Al", "Al", "Ni", "Ni", "Ni", "Ni", "Ni", "Ni", "Ni", "Ni", "Ni", "Al", "Al", "Al", "Al", "Al", "Al", "Al", "Al", "Al", "Ni", "Ni", "Ni", "Ni", "Ni", "Ni", "Ni", "Ni", "Ni", "Al", "Al", "Al", "Al", "Al", "Al", "Al", "Al", "Al", "Ni", "Ni", "Ni", "Ni", "Ni", "Ni", "Ni", "Ni", "Ni"], "positions_angstrom": [[2.748, 0.836, 5.5], [6.596, 7.814, 5.5], [5.554, 0.463, 6.064], [2.382, 7.441, 6.064], [4.606, 5.487, 6.278], [1.435, 12.465, 6.278], [4.188, 2.102, 6.064], [1.017, 9.079, 6.064], [2.575, 5.328, 6.086], [6.423, 12.306, 6.086], [0.549, 5.262, 6.608], [4.397, 12.239, 6.608], [2.688, 3.382, 6.91], [6.536, 10.36, 6.91], [0.608, 3.217, 6.891], [4.456, 10.195, 6.891], [6.092, 6.743, 7.039], [2.92, 13.72, 7.039], [5.583, 3.144, 7.264], [2.412, 10.121, 7.264], [0.728, 1.204, 7.472], [4.576, 8.181, 7.472], [3.727, 0.91, 8.03], [0.555, 7.887, 8.03], [2.688, 6.031, 8.271], [6.536, 13.009, 8.271], [5.586, 5.739, 8.809], [2.415, 12.717, 8.809], [0.778, 3.809, 9.06], [4.626, 10.786, 9.06], [0.285, 0.193, 9.286], [4.134, 7.17, 9.286], [5.719, 3.682, 9.286], [2.548, 10.659, 9.286], [3.641, 3.549, 9.51], [7.489, 10.526, 9.51], [5.891, 1.655, 9.856], [2.707, 8.631, 9.882], [3.813, 1.509, 10.055], [0.622, 8.49, 10.078], [2.218, 4.995, 10.065], [6.059, 11.952, 10.091], [1.734, 1.379, 10.282], [5.554, 8.36, 10.288], [0.766, 6.431, 10.539], [4.632, 13.412, 10.556], [3.67, 6.137, 11.084], [7.519, 13.113, 11.07], [5.844, 4.341, 11.272], [2.652, 11.303, 11.302], [1.84, 3.952, 11.847], [5.646, 10.912, 11.894], [3.975, 2.016, 12.084], [0.73, 8.925, 12.119], [7.388, 5.473, 12.315], [4.219, 12.423, 12.329], [1.915, 1.934, 12.349], [5.706, 8.855, 12.382], [6.883, 1.767, 12.536], [3.66, 8.725, 12.576], [5.772, 6.804, 12.865], [2.695, 13.856, 12.82], [3.744, 6.674, 13.207], [7.654, 13.741, 13.177], [5.387, 3.139, 13.031], [2.106, 10.116, 13.035], [1.725, 6.653, 13.401], [5.583, 13.679, 13.338], [4.005, 4.565, 13.535], [0.751, 11.666, 13.483], [6.906, 4.226, 13.781], [3.569, 11.253, 13.833], [5.759, 3.192, 15.84], [8.396, 4.887, 15.77], [6.118, 7.926, 15.539], [10.695, 6.401, 15.551], [8.59, 9.433, 14.984], [6.235, 12.51, 15.684], [11.011, 11.038, 16.193], [8.518, 14.068, 15.362], [10.371, 1.704, 14.845], [5.54, 0.894, 15.872], [8.111, 2.488, 15.808], [5.958, 5.589, 15.767], [10.534, 3.912, 15.913], [8.419, 7.259, 15.888], [6.349, 10.22, 15.846], [10.834, 8.786, 15.796], [8.672, 11.71, 15.933], [10.877, 13.381, 15.63], [6.932, 1.687, 17.783], [9.339, 3.236, 17.835], [7.168, 6.366, 17.802], [11.779, 4.814, 17.816], [9.64, 7.934, 17.791], [7.441, 10.99, 17.84], [12.074, 9.426, 17.845], [9.814, 12.606, 17.853], [12.155, 14.108, 17.784], [11.65, 2.472, 17.872], [7.061, 4.046, 17.839], [11.894, 7.12, 17.69], [9.49, 5.592, 17.832], [7.331, 8.674, 17.797], [12.22, 11.806, 17.95], [9.712, 10.233, 17.943], [7.494, 13.329, 17.758], [9.213, 0.94, 17.676], [5.87, 3.253, 19.856], [8.285, 4.803, 19.856], [6.096, 7.904, 19.856], [10.7, 6.354, 19.856], [8.511, 9.455, 19.856], [6.321, 12.556, 19.856], [10.926, 11.005, 19.856], [8.736, 14.106, 19.856], [10.475, 1.702, 19.856], [5.757, 0.927, 19.856], [8.172, 2.477, 19.856], [5.983, 5.578, 19.856], [10.588, 4.028, 19.856], [8.398, 7.129, 19.856], [6.208, 10.23, 19.856], [10.813, 8.68, 19.856], [8.624, 11.781, 19.856], [11.039, 13.331, 19.856], [6.965, 1.702, 21.876], [9.38, 3.253, 21.876], [7.19, 6.354, 21.876], [11.795, 4.803, 21.876], [9.606, 7.904, 21.876], [7.416, 11.005, 21.876], [12.021, 9.455, 21.876], [9.831, 12.556, 21.876], [12.246, 14.106, 21.876], [11.682, 2.477, 21.876], [7.078, 4.028, 21.876], [11.908, 7.129, 21.876], [9.493, 5.578, 21.876], [7.303, 8.68, 21.876], [12.133, 11.781, 21.876], [9.718, 10.23, 21.876], [7.529, 13.331, 21.876], [9.267, 0.927, 21.876]]}, "structure_relaxed_by_DFT": {"cell_angstrom": [[7.02, 0.0, 0.0], [0.677, 13.955, 0.0], [0.0, 0.0, 27.376]], "elements": ["Mo", "Mo", "Mo", "Mo", "Mo", "Mo", "C", "C", "C", "C", "Mo", "Mo", "Mo", "Mo", "C", "C", "C", "C", "Mo", "Mo", "Mo", "Mo", "Mo", "Mo", "Mo", "Mo", "Mo", "Mo", "Mo", "Mo", "C", "C", "C", "C", "Mo", "Mo", "Mo", "Mo", "C", "C", "C", "C", "Mo", "Mo", "Mo", "Mo", "Mo", "Mo", "Mo", "Mo", "Mo", "Mo", "Mo", "Mo", "C", "C", "C", "C", "Mo", "Mo", "Mo", "Mo", "C", "C", "C", "C", "Mo", "Mo", "Mo", "Mo", "Mo", "Mo", "Al", "Al", "Al", "Al", "Al", "Al", "Al", "Al", "Al", "Ni", "Ni", "Ni", "Ni", "Ni", "Ni", "Ni", "Ni", "Ni", "Al", "Al", "Al", "Al", "Al", "Al", "Al", "Al", "Al", "Ni", "Ni", "Ni", "Ni", "Ni", "Ni", "Ni", "Ni", "Ni", "Al", "Al", "Al", "Al", "Al", "Al", "Al", "Al", "Al", "Ni", "Ni", "Ni", "Ni", "Ni", "Ni", "Ni", "Ni", "Ni", "Al", "Al", "Al", "Al", "Al", "Al", "Al", "Al", "Al", "Ni", "Ni", "Ni", "Ni", "Ni", "Ni", "Ni", "Ni", "Ni"], "positions_angstrom": [[2.748, 0.836, 5.5], [6.596, 7.814, 5.5], [5.554, 0.463, 6.064], [2.382, 7.441, 6.064], [4.606, 5.487, 6.278], [1.435, 12.465, 6.278], [4.188, 2.102, 6.064], [1.017, 9.079, 6.064], [2.575, 5.328, 6.086], [6.423, 12.306, 6.086], [0.549, 5.262, 6.608], [4.397, 12.239, 6.608], [2.688, 3.382, 6.91], [6.536, 10.36, 6.91], [0.608, 3.217, 6.891], [4.456, 10.195, 6.891], [6.092, 6.743, 7.039], [2.92, 13.72, 7.039], [5.583, 3.144, 7.264], [2.412, 10.121, 7.264], [0.728, 1.204, 7.472], [4.576, 8.181, 7.472], [3.727, 0.91, 8.03], [0.555, 7.887, 8.03], [2.688, 6.031, 8.271], [6.536, 13.009, 8.271], [5.586, 5.739, 8.809], [2.415, 12.717, 8.809], [0.778, 3.809, 9.06], [4.626, 10.786, 9.06], [0.285, 0.193, 9.286], [4.134, 7.17, 9.286], [5.719, 3.682, 9.286], [2.548, 10.659, 9.286], [3.641, 3.549, 9.51], [7.489, 10.526, 9.51], [5.905, 1.662, 9.872], [2.725, 8.638, 9.885], [3.822, 1.517, 10.061], [0.63, 8.504, 10.086], [2.209, 4.986, 10.057], [6.054, 11.944, 10.094], [1.731, 1.397, 10.296], [5.548, 8.364, 10.322], [0.76, 6.443, 10.519], [4.618, 13.408, 10.531], [3.66, 6.132, 11.078], [7.523, 13.108, 11.061], [5.852, 4.34, 11.267], [2.644, 11.306, 11.286], [1.818, 3.966, 11.807], [5.628, 10.934, 11.869], [3.978, 2.042, 12.096], [0.72, 8.978, 12.121], [7.364, 5.478, 12.279], [4.2, 12.438, 12.298], [1.92, 1.956, 12.368], [5.698, 8.881, 12.414], [6.885, 1.788, 12.509], [3.649, 8.734, 12.538], [5.777, 6.83, 12.846], [2.687, 13.872, 12.81], [3.734, 6.693, 13.198], [7.639, 13.753, 13.148], [5.399, 3.152, 13.078], [2.122, 10.119, 13.05], [1.701, 6.688, 13.358], [5.561, 13.727, 13.321], [3.977, 4.569, 13.51], [0.758, 11.668, 13.478], [6.91, 4.271, 13.786], [3.572, 11.283, 13.826], [5.7, 3.171, 15.736], [8.423, 4.95, 15.708], [6.151, 7.946, 15.416], [10.711, 6.452, 15.48], [8.6, 9.474, 15.036], [6.205, 12.522, 15.633], [11.028, 11.079, 16.168], [8.461, 14.118, 15.308], [10.328, 1.755, 14.904], [5.478, 0.89, 15.811], [8.074, 2.566, 15.695], [5.942, 5.591, 15.739], [10.544, 3.989, 15.886], [8.452, 7.289, 15.849], [6.341, 10.244, 15.806], [10.873, 8.828, 15.703], [8.671, 11.755, 15.883], [10.82, 13.408, 15.538], [6.917, 1.706, 17.69], [9.327, 3.251, 17.756], [7.179, 6.382, 17.727], [11.788, 4.83, 17.76], [9.663, 7.95, 17.726], [7.449, 11.008, 17.772], [12.083, 9.433, 17.78], [9.813, 12.634, 17.794], [12.124, 14.103, 17.711], [11.639, 2.479, 17.81], [7.054, 4.057, 17.74], [11.908, 7.144, 17.618], [9.502, 5.607, 17.776], [7.341, 8.686, 17.717], [12.244, 11.799, 17.92], [9.7, 10.248, 17.87], [7.478, 13.354, 17.685], [9.186, 0.968, 17.539], [5.876, 3.262, 19.787], [8.291, 4.812, 19.787], [6.101, 7.913, 19.787], [10.706, 6.363, 19.787], [8.516, 9.464, 19.787], [6.327, 12.565, 19.787], [10.932, 11.014, 19.787], [8.742, 14.115, 19.787], [10.48, 1.711, 19.787], [5.763, 0.936, 19.787], [8.178, 2.486, 19.787], [5.989, 5.587, 19.787], [10.593, 4.037, 19.787], [8.404, 7.138, 19.787], [6.214, 10.239, 19.787], [10.819, 8.688, 19.787], [8.629, 11.79, 19.787], [11.044, 13.34, 19.787], [6.971, 1.711, 21.807], [9.386, 3.261, 21.807], [7.196, 6.362, 21.807], [11.801, 4.812, 21.807], [9.611, 7.913, 21.807], [7.422, 11.014, 21.807], [12.026, 9.464, 21.807], [9.837, 12.565, 21.807], [12.252, 14.115, 21.807], [11.688, 2.486, 21.807], [7.083, 4.037, 21.807], [11.914, 7.138, 21.807], [9.498, 5.587, 21.807], [7.309, 8.688, 21.807], [12.139, 11.79, 21.807], [9.724, 10.239, 21.807], [7.535, 13.34, 21.807], [9.273, 0.936, 21.807]]}, "run_times": ["search of a film's placings with PET-MAD (144 atoms): 139 s on 16 vCPUs (AMD EPYC).", "r²SCAN+rVV10 relaxation of a slab, 5 runs (72 to 144 atoms): 54 to 426 s each on 16 vCPUs (AMD EPYC, Intel Xeon)."]}